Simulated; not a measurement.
{"formula": "ZnIn2Te3Se", "space_group": "P1", "property": "electric field gradients and quadrupole couplings", "method": {"name": "r²SCAN+rVV10", "program": "dft", "known_error": "In our tests on 74 crystals, 83 quadrupole couplings of various elements lay typically 10% from the measured ones, and within 25% four times in five, though small ones can be far off."}, "notes": ["The gradients are for atoms at rest. Vzz is the tensor's principal value of largest size. A coupling is the size of eQVzz/h, for the isotope's tabulated quadrupole moment Q (Stone, IAEA, INDC(NDS)-0833, 2021). A site's number counts its element's sites in the structure's order.", "Spin–orbit coupling is left out, which can move the gradients at and beside In and Te. In our tests it moved some heavy elements' by next to nothing, and Bi's in Bi₂Se₃ by over half.", "The remaining notes are on the crystal's structure and ground state.", "The gap in r²SCAN+rVV10 is typically 20 to 30% too narrow, by our tests.", "With spin–orbit coupling a gap in r²SCAN+rVV10 is usually too narrow, so it needn't be nearer the real one than the gap without."], "values": {"sites": {"Zn": {"Vzz_1e21_V_per_m2": -0.76, "asymmetry": 0.36, "isotope": "67Zn", "quadrupole_coupling_size_MHz": 2.25, "highest_NQR_line_MHz": 0.659}, "In1": {"Vzz_1e21_V_per_m2": -0.97, "asymmetry": 0.72, "Vzz_axis": "at 81° to its shortest bond (to Se)", "isotope": "115In", "quadrupole_coupling_size_MHz": 18.1, "highest_NQR_line_MHz": 2.89}, "In2": {"Vzz_1e21_V_per_m2": -1.13, "asymmetry": 0.35, "Vzz_axis": "at 72° to its shortest bond (to Se)", "isotope": "115In", "quadrupole_coupling_size_MHz": 21.2, "highest_NQR_line_MHz": 3.49}, "Te1": {"Vzz_1e21_V_per_m2": -27.5, "asymmetry": 0.46}, "Te2": {"Vzz_1e21_V_per_m2": -27.5, "asymmetry": 0.33}, "Te3": {"Vzz_1e21_V_per_m2": -27.2, "asymmetry": 0.43}, "Se": {"Vzz_1e21_V_per_m2": -17.9, "asymmetry": 0.37}}}, "structure": {"cell": {"a": 6.047, "b": 6.06, "c": 7.409, "alpha": 65.96, "beta": 65.98, "gamma": 89.43}, "sites": [["Zn", "1a", 0, 0, 0], ["In", "1a", 0.2355, 0.7572, 0.4841], ["In", "1a", 0.4818, 0.5195, 0.9975], ["Te", "1a", 0.393, 0.3567, 0.7263], ["Te", "1a", 0.6425, 0.1416, 0.2621], ["Te", "1a", 0.8585, 0.9348, 0.7283], ["Se", "1a", 0.0877, 0.6283, 0.247]], "relaxed_in": "r²SCAN+rVV10", "starting_structure": "a calculated one from the Open Quantum Materials Database"}, "ground_state": {"method": "r²SCAN+rVV10", "program": "dft", "energy_above_hull_meV_per_atom": 9, "magnetic_order": "none"}, "notes_on_the_results": {"notes": ["By Löwdin's projections, In1's p orbital along the axis of Vzz holds 0.58 electrons, and the two across it 0.57 each on average; In2's p orbital along the axis of Vzz holds 0.59 electrons, and the two across it 0.56 each on average. These counts move charge from anions to cations, so they compare only between sites with like neighbours, and to about 0.03 electron. In our tests an imbalance of under 0.2 electron followed the gradient poorly."]}, "run_times": {"this_property": ["r²SCAN+rVV10 single point with electric field gradients (7 atoms, 180 k-points): 16 s on 16 vCPUs (AMD EPYC).", "r²SCAN+rVV10 single point (7 atoms, 180 k-points): 20 s on 16 vCPUs (AMD EPYC).", "Together these used 9.6 vCPU-minutes."]}}